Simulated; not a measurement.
{"formula": "Li2CdMnF6", "space_group": "R3", "property": "orbital make-up of the electronic states", "method": {"name": "r²SCAN+U (U = 1.7 eV on Mn), with Löwdin's projections of the states", "program": "our DFT code", "known_error": "In our tests on eleven compounds of Cr to Ni, VASP's U, which acts on other orbitals than our DFT code's, gave the d states 1 to 9 points more of the valence edge, in one made the lowest empty state another band's, and moved the d states' centre up by up to 0.4 eV and the anion's p down by up to 0.6 in the five where those were compared, while another choice of orbitals often changes a share by 10 to 60% of itself."}, "notes": ["Our DFT code projects the states on free atoms' orbitals, made orthogonal by Löwdin's method, and our own script averages over energy, so counts and shares are approximate.", "A shell's centre is the mean energy of the middle 80% of its filled states, over all its element's atoms, and its marks are the means around their 10% and 90% points. Its count includes its share of the bonds, so a formally empty shell has one too.", "What a shell has below the lowest energy that is counted, as in the 2s bands of N, O and F, is left out, so its count can be short.", "In our tests against measurement (in arXiv:1505.05245 and arXiv:2007.11150), r²SCAN put the d states of Zn and Cd 1.6 to 3.2 eV too high.", "Energies are from the valence-band top, and states are counted down to −12 eV, or −17 for Cd 4d. A shell may have gaps between its marks, so its centre is a mean and needn't be a level. Weight in a distant band can pull a mark far out, and the centre too.", "The U lowers the filled states of the shell that it acts on and raises the empty ones, so these figures depend on its size.", "The shares of the highest filled and the lowest empty state are means over any states that are degenerate with them. Those within 0.3 eV can differ, since a flatter band nearby can outweigh that state.", "The remaining notes are on the crystal's structure and ground state.", "In our tests on five chlorides and bromides, the gap in r²SCAN with a U was up to 1.5 eV too narrow. We have tested no fluoride, whose gap may be several eV too narrow.", "r²SCAN+U can choose the wrong magnetic order, or give one to a crystal that really has none."], "caution": "Some of these results are doubtful; see the notes after them.", "structure": {"cell": {"a": 5.286, "c": 14.02}, "sites": [["Li", "3a", 0, 0, 0], ["Li", "3a", 0, 0, 0.497], ["Cd", "3a", 0, 0, 0.2147], ["Mn", "3a", 0, 0, 0.7098], ["F", "9b", 0.0108, 0.6402, 0.7667], ["F", "9b", 0.0165, 0.3948, 0.2696]], "relaxed_in": "r²SCAN+U (U = 1.7 eV on Mn)", "starting_structure": "a calculated one from the Alexandria database"}, "values": {"filled_shells": {"Cd 4d": {"electrons_per_atom": 10.0, "centre_eV": -6.87, "lower_mark_eV": -7.3, "upper_mark_eV": -4.1}, "Mn 3d": {"electrons_per_atom": 5.1, "centre_eV": -1.54, "lower_mark_eV": -4.7, "upper_mark_eV": -0.1}, "F 2p": {"electrons_per_atom": 5.8, "centre_eV": -3.88, "lower_mark_eV": -5.5, "upper_mark_eV": -2.7}}, "shares_within_0.3_eV_of_the_valence_band_top_percent": {"Mn 3d": 69, "F 2p": 29, "the rest": 2}, "shares_within_0.3_eV_of_the_conduction_band_bottom_percent": {"F 2p": 7, "the rest": 93}, "shares_of_the_highest_filled_state_percent": {"Mn 3d": 66, "F 2p": 32, "Cd 4d": 1, "the rest": 1}, "shares_of_the_lowest_empty_state_percent": {"F 2p": 5, "the rest": 95}, "other_spins_edge_below_the_valence_band_top_eV": 2.35, "other_spins_edge_above_the_conduction_band_bottom_eV": 0.28, "top_and_bottom_have_opposite_spins": false}, "ground_state": {"method": "r²SCAN+U", "program": "our DFT code", "energy_above_hull_meV_per_atom": 34, "magnetic_order": "ferromagnetic", "kind_of_order_is_decided_in_this_method": false}, "notes_on_the_results": {"notes": ["The rest of the states lies in shells that aren't named, such as most elements' outer s, or in no orbital, as between the atoms. At the conduction-band bottom it is so large that the named shells are a poor description. Most metals' empty p shells aren't projected on, so their neighbours' counts and shares take in part of that weight.", "The remaining notes are on the crystal's structure and ground state.", "The magnetic order is undecided, since the lowest states are too close to rank with confidence.", "The gap depends on the order: in r²SCAN+U and on the same k-points, another state, with opposed spins and no net moment, has a gap that is 0.18 eV wider."]}, "run_times": {"this_property": ["Our DFT code, r²SCAN+U single point with density of states (10 atoms, 6×6×6 k-mesh, 13×13×13 k-mesh for the density of states, spin-polarised): 51 s on 16 vCPUs (Intel Xeon)."]}}